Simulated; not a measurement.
{"material": "amorphous SiO₂/largely crystalline HfO₂ with an oxide layer of 75% Mg and 25% La", "family": "dipole layers between amorphous silica and largely crystalline hafnia", "design": {"dopant": "La", "codopant": "Mg", "share": 75}, "added_cations_1e14_per_cm2": {"La": 1.81, "Mg": 5.44}, "method": "Learned potentials made this structure. NEP89 quenched the two films, and PET-MAD relaxed them, and then, with every mass set to 25 u, melted the middle of the stack at 5000 K, held it at 3200 K for 4.5 ps, cooled it to 1400 K in 9 ps and then to 100 K, and relaxed it. r²SCAN at 500 eV (PAW, Γ point, dipole correction) then relaxed it for up to 12 steps, towards 0.12 eV/Å. Atoms tagged 0 stayed where the potentials put them, and those tagged 2 moved as one body. The undoped stacks' and crystalline oxides' values were calculated beforehand in the DFT code, with the same PAW files. A threshold shift is the vacuum step of a blank, which is the same stack with a layer of HfO₂, less this stack's.", "check_against_measurements": "This method missed its check: for six elements, differences between mean shifts were 0.32 V off, where 0.25 was allowed and predicting no change gives 0.44. That supports a large change's direction, and not its size. The other quantities are unchecked.", "limits": "There is no silicon channel, gate metal or fixed charge, and the layer was put at the interface by hand. The potentials have no explicit long-range electrostatics. PET-MAD's energies favour large dipoles more than r²SCAN's do, so it probably exaggerates differences between layers. The slab's free faces can set its gap. The melt's height is fixed by an assumed volume for each oxide, which the added thickness mostly repeats.", "note": "This is one small glass. Its step scatters from glass to glass by 0.6 to 1.2 V, depending on the layer, so only the mean of many is a prediction. A state's shares are as the DFT code divides it among the atoms, and another division would give other shares.", "zero_of_the_shifts": "The blank only adds HfO₂ to HfO₂, which should shift nothing, yet its vacuum step lies 0.26 ± 0.05 V from that of the stack with no layer, for an unknown cause. So the zero of these shifts is unsure by about that much, and those from the blank were mostly more negative than the measured ones.", "threshold_shift_of_all_cells_V": {"mean": -0.414, "standard_error": 0.083, "cells": 127, "mean_from_the_stack_with_no_layer": -0.152}, "r2SCAN": {"vacuum_step_hafnia_less_silica_eV": -1.758, "slab_gap_eV": 4.061, "highest_filled_state_shares": {"O": 0.93, "Si": 0.01, "Hf": 0.04, "La": 0.01, "Mg": 0.01}, "lowest_empty_state_shares": {"O": 0.39, "Si": 0.0, "Hf": 0.61, "La": 0.0, "Mg": 0.0}, "threshold_shift_V": 0.419, "largest_force_left_eV_per_angstrom": 0.117, "dopants": {"La": {"effective_coordination_number": 5.9, "oxygen_bond_angstrom": 2.458, "share_of_its_oxygens_on_Si": 0.62, "share_of_its_oxygens_on_Hf": 0.54}, "Mg": {"effective_coordination_number": 4.35, "oxygen_bond_angstrom": 2.043, "share_of_its_oxygens_on_Si": 0.52, "share_of_its_oxygens_on_Hf": 0.57}}, "Si_O_Si_bridges": 42, "oxygens_on_one_Si": 12, "O_O_bonds": 0}, "structure_from_the_learned_potentials": {"cell_angstrom": [10.5, 10.5, 29.0], "elements": "O Si O O O O Si O O O Si O O O Si O O Si O Si O Si O O O Si O Si Si O Si Si O O O O Si O O O O O Si O O O O O Si Si Si Si O O O O O O O O Si O O Si Si Si O O Si O Si O Hf O O O Hf Hf Hf O O O Hf Hf O O O Hf Hf O O Hf O O O O Hf O O Hf Hf Hf O O O O O O Hf O Hf O O O O O Hf O Hf Hf O Hf O Hf O O O O O O Hf O Hf O O O O O Hf Hf O O O O La Mg O O O O Mg Mg O O Mg O Mg O La Mg O", "tags": "10101111011001011011101010001011110111000010000100101010010000010110110022222221112212211212111112211222112221112121212121212121221122121211121111111111111111111", "positions_angstrom": [[7.069, 1.803, 11.815], [9.276, 6.598, 9.196], [1.119, 10.168, 10.408], [2.996, 5.014, 5.479], [5.394, 5.371, 10.347], [10.055, 8.432, 11.379], [10.136, 5.149, 12.996], [0.054, 10.381, 12.978], [1.563, 6.036, 7.21], [8.584, 6.362, 10.642], [10.347, 10.014, 11.387], [9.256, 2.443, 7.764], [2.486, 1.594, 9.204], [7.44, 9.084, 16.77], [8.118, 1.306, 7.653], [9.06, 0.258, 10.765], [3.57, 5.225, 12.268], [5.619, 5.34, 8.75], [3.244, 0.443, 11.623], [2.601, 0.271, 10.147], [9.082, 4.164, 13.738], [3.418, 9.474, 7.733], [2.766, 3.234, 13.852], [8.483, 7.932, 8.678], [5.201, 9.571, 12.691], [4.455, 5.193, 6.182], [5.246, 6.572, 5.82], [1.819, 4.564, 6.547], [7.149, 9.838, 15.346], [4.248, 5.209, 7.84], [3.602, 9.944, 12.901], [0.125, 3.283, 10.64], [1.155, 5.379, 13.532], [8.971, 2.876, 10.576], [0.328, 7.123, 9.143], [2.722, 8.651, 13.141], [10.039, 0.002, 14.587], [10.414, 4.705, 11.449], [0.644, 3.569, 9.051], [4.739, 2.2, 7.896], [10.146, 8.079, 6.769], [4.772, 8.794, 7.158], [8.853, 7.48, 11.8], [6.522, 4.073, 8.231], [7.016, 1.912, 6.619], [3.622, 9.763, 9.336], [6.17, 6.789, 8.278], [7.542, 8.382, 12.002], [5.922, 2.996, 7.14], [5.887, 7.631, 6.905], [8.019, 1.479, 10.561], [8.675, 8.676, 7.252], [3.426, 0.586, 14.054], [8.685, 10.321, 7.301], [0.917, 2.281, 11.566], [0.257, 4.085, 6.444], [2.465, 3.141, 7.068], [10.224, 9.096, 15.463], [2.119, 8.528, 7.586], [7.323, 1.287, 9.068], [10.026, 3.853, 7.897], [3.101, 0.407, 7.0], [5.366, 3.873, 5.88], [6.207, 8.321, 12.918], [0.922, 7.451, 7.649], [5.161, 5.437, 11.971], [6.058, 4.299, 12.682], [9.201, 5.213, 8.298], [2.712, 4.806, 13.58], [5.524, 6.9, 12.599], [3.167, 1.871, 7.748], [7.318, 8.254, 6.415], [9.936, 2.435, 21.991], [8.581, 9.439, 23.452], [3.331, 5.935, 23.461], [8.581, 5.934, 23.453], [9.949, 5.934, 21.984], [7.28, 4.182, 23.09], [9.949, 9.436, 21.983], [9.771, 5.903, 19.744], [4.39, 0.565, 17.78], [7.231, 9.258, 19.447], [2.034, 7.684, 23.091], [7.286, 7.685, 23.083], [4.386, 4.395, 17.679], [8.523, 0.699, 21.501], [6.131, 2.437, 23.519], [0.45, 2.426, 18.192], [8.583, 7.757, 19.461], [3.273, 4.177, 21.51], [1.755, 2.517, 19.693], [2.026, 0.687, 23.098], [9.547, 4.041, 17.74], [4.485, 9.502, 19.825], [7.262, 6.184, 19.434], [7.331, 6.041, 16.644], [5.774, 9.619, 18.096], [0.879, 2.435, 23.521], [5.802, 4.183, 21.706], [5.675, 2.464, 17.381], [3.109, 4.203, 19.373], [4.697, 5.935, 21.989], [0.553, 4.182, 21.708], [6.141, 5.94, 23.511], [1.971, 5.9, 19.5], [1.851, 1.013, 17.664], [3.285, 7.687, 21.507], [5.801, 0.689, 21.707], [4.684, 2.436, 21.998], [2.012, 9.379, 19.209], [3.113, 0.748, 19.369], [4.482, 5.889, 19.825], [6.142, 9.434, 23.513], [6.878, 1.022, 18.309], [5.812, 7.687, 21.695], [9.882, 0.618, 17.9], [7.28, 0.688, 23.09], [9.422, 2.433, 19.78], [4.696, 9.437, 21.991], [0.871, 9.51, 17.516], [3.322, 2.438, 23.479], [3.165, 7.603, 19.241], [8.524, 4.176, 21.502], [8.395, 4.328, 19.398], [0.89, 5.939, 23.515], [9.826, 7.835, 17.898], [3.33, 9.438, 23.463], [10.222, 6.078, 16.014], [0.553, 0.689, 21.708], [3.272, 0.699, 21.512], [5.874, 5.833, 18.012], [4.862, 7.701, 17.911], [2.028, 4.182, 23.097], [8.573, 2.437, 23.47], [6.705, 3.861, 18.542], [0.563, 7.686, 21.698], [6.775, 3.088, 15.849], [8.536, 7.687, 21.497], [8.506, 0.509, 19.369], [0.462, 5.917, 17.873], [9.722, 9.445, 19.944], [0.889, 9.432, 23.514], [4.354, 2.442, 19.752], [1.87, 7.36, 17.507], [5.374, 2.162, 14.004], [8.361, 4.46, 15.827], [3.204, 5.561, 14.939], [5.893, 0.3, 15.593], [0.475, 1.231, 15.018], [8.391, 0.176, 14.661], [3.177, 0.662, 16.061], [7.834, 3.59, 12.237], [1.679, 4.085, 17.577], [6.815, 8.502, 14.424], [3.117, 4.037, 16.164], [4.146, 2.412, 16.001], [1.614, 1.689, 13.334], [9.398, 6.631, 13.08], [1.732, 7.572, 14.902], [8.752, 7.515, 16.178], [2.278, 9.448, 16.166]]}, "structure_after_r2SCAN": {"cell_angstrom": [10.5, 10.5, 29.0], "elements": "O Si O O O O Si O O O Si O O O Si O O Si O Si O Si O O O Si O Si Si O Si Si O O O O Si O O O O O Si O O O O O Si Si Si Si O O O O O O O O Si O O Si Si Si O O Si O Si O Hf O O O Hf Hf Hf O O O Hf Hf O O O Hf Hf O O Hf O O O O Hf O O Hf Hf Hf O O O O O O Hf O Hf O O O O O Hf O Hf Hf O Hf O Hf O O O O O O Hf O Hf O O O O O Hf Hf O O O O La Mg O O O O Mg Mg O O Mg O Mg O La Mg O", "tags": "10101111011001011011101010001011110111000010000100101010010000010110110022222221112212211212111112211222112221112121212121212121221122121211121111111111111111111", "positions_angstrom": [[7.214, 1.839, 11.822], [9.276, 6.598, 9.196], [1.177, 10.162, 10.391], [2.996, 5.014, 5.479], [5.456, 5.319, 10.334], [10.098, 8.421, 11.37], [10.258, 5.212, 12.96], [0.153, 10.43, 12.89], [1.563, 6.036, 7.21], [8.596, 6.35, 10.639], [10.4, 10.0, 11.34], [9.256, 2.443, 7.764], [2.486, 1.594, 9.204], [7.808, 8.915, 16.598], [8.118, 1.306, 7.653], [9.113, 0.233, 10.7], [3.687, 4.978, 12.189], [5.619, 5.34, 8.75], [3.367, 0.574, 11.536], [2.64, 0.291, 10.134], [9.285, 4.162, 13.715], [3.418, 9.474, 7.733], [2.603, 3.33, 14.046], [8.483, 7.932, 8.678], [5.348, 9.62, 12.585], [4.455, 5.193, 6.182], [5.246, 6.572, 5.82], [1.819, 4.564, 6.547], [7.312, 9.595, 15.21], [4.248, 5.209, 7.84], [3.767, 10.076, 12.779], [0.178, 3.298, 10.625], [1.306, 5.547, 13.305], [9.047, 2.849, 10.513], [0.328, 7.123, 9.143], [2.845, 8.807, 12.939], [10.113, 0.01, 14.473], [10.378, 4.722, 11.405], [0.644, 3.569, 9.051], [4.739, 2.2, 7.896], [10.146, 8.079, 6.769], [4.772, 8.794, 7.158], [8.886, 7.478, 11.779], [6.522, 4.073, 8.231], [7.016, 1.912, 6.619], [3.622, 9.763, 9.336], [6.17, 6.789, 8.278], [7.566, 8.366, 11.914], [5.922, 2.996, 7.14], [5.887, 7.631, 6.905], [8.092, 1.469, 10.526], [8.675, 8.676, 7.252], [3.707, 0.716, 13.935], [8.685, 10.321, 7.301], [1.0, 2.351, 11.569], [0.257, 4.085, 6.444], [2.465, 3.141, 7.068], [10.443, 9.13, 15.309], [2.119, 8.528, 7.586], [7.323, 1.287, 9.068], [10.026, 3.853, 7.897], [3.101, 0.407, 7.0], [5.366, 3.873, 5.88], [6.223, 8.274, 12.804], [0.922, 7.451, 7.649], [5.246, 5.371, 11.947], [6.253, 4.334, 12.663], [9.201, 5.213, 8.298], [2.774, 4.821, 13.516], [5.467, 6.896, 12.484], [3.167, 1.871, 7.748], [7.318, 8.254, 6.415], [10.379, 2.528, 21.72], [9.024, 9.532, 23.181], [3.773, 6.028, 23.191], [9.024, 6.028, 23.182], [10.392, 6.027, 21.714], [7.722, 4.276, 22.82], [10.392, 9.529, 21.712], [10.19, 5.984, 19.495], [4.739, 0.662, 17.634], [7.645, 9.365, 19.207], [2.477, 7.778, 22.821], [7.729, 7.779, 22.812], [4.756, 4.497, 17.41], [8.965, 0.792, 21.23], [6.574, 2.53, 23.249], [0.825, 2.521, 17.939], [8.978, 7.868, 19.197], [3.716, 4.271, 21.24], [2.161, 2.596, 19.457], [2.469, 0.78, 22.828], [9.901, 4.105, 17.455], [4.884, 9.544, 19.581], [7.693, 6.298, 19.1], [7.718, 5.978, 16.35], [6.157, 9.704, 17.863], [1.322, 2.528, 23.25], [6.244, 4.276, 21.436], [5.956, 2.538, 17.325], [3.508, 4.311, 19.12], [5.14, 6.029, 21.718], [0.996, 4.276, 21.437], [6.584, 6.034, 23.24], [2.396, 6.0, 19.302], [2.204, 1.111, 17.427], [3.728, 7.78, 21.236], [6.243, 0.782, 21.436], [5.127, 2.53, 21.727], [2.404, 9.49, 18.972], [3.433, 0.835, 19.145], [4.916, 5.974, 19.563], [6.585, 9.527, 23.242], [7.238, 1.098, 18.111], [6.254, 7.78, 21.424], [10.232, 0.714, 17.658], [7.722, 0.781, 22.819], [9.846, 2.538, 19.525], [5.139, 9.53, 21.72], [1.177, 9.627, 17.321], [3.765, 2.531, 23.209], [3.603, 7.711, 18.992], [8.966, 4.269, 21.232], [8.803, 4.436, 19.127], [1.332, 6.032, 23.244], [10.251, 7.898, 17.677], [3.773, 9.531, 23.192], [10.777, 6.212, 15.803], [0.996, 0.783, 21.437], [3.714, 0.792, 21.241], [6.269, 5.917, 17.714], [5.264, 7.778, 17.656], [2.471, 4.276, 22.827], [9.016, 2.53, 23.2], [7.086, 3.964, 18.332], [1.006, 7.779, 21.427], [7.131, 2.93, 15.713], [8.979, 7.781, 21.227], [8.889, 0.608, 19.128], [0.927, 6.029, 17.672], [10.151, 9.551, 19.668], [1.332, 9.526, 23.243], [4.791, 2.562, 19.45], [2.322, 7.46, 17.31], [5.86, 2.048, 13.929], [8.608, 4.289, 15.682], [3.423, 5.646, 14.754], [6.062, 0.005, 15.642], [0.405, 1.318, 14.93], [8.44, 0.008, 14.442], [3.624, 0.672, 15.912], [8.029, 3.707, 12.111], [2.064, 4.176, 17.397], [6.818, 8.32, 14.317], [3.425, 4.034, 15.914], [4.544, 2.449, 15.832], [1.626, 1.775, 13.355], [9.416, 6.64, 13.074], [2.045, 7.659, 14.741], [9.181, 7.445, 15.953], [2.53, 9.582, 15.936]]}, "run_times": ["melt and quench of 2 cells with the learned potential PET-MAD, 64 runs (161 atoms): 1,964 to 5,217 s each on 4 vCPUs (AMD EPYC, Intel Xeon).", "r²SCAN relaxation, 127 runs (161 atoms): 102 to 968 s each on 16 vCPUs (AMD EPYC, Intel Xeon).", "HSE06 single point, 4 runs (161 atoms): 380 to 702 s each on 16 vCPUs (AMD EPYC, Intel Xeon)."]}